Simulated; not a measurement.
{"formula": "Ti3Ni2Al", "space_group": "Pmc2_1", "property": "relaxed structure and formation energy", "method": {"name": "r²SCAN", "program": "dft", "known_error": "On alloys and other crystals with few anions or none in our tests, it missed measured formation enthalpies by 0.05 eV per atom and volumes by 1.5% on average. Its competing phases and elements may have used any of our builds. Put on one zero, their energies agreed within 0.13 meV per atom in nine of ten, but about one magnetic run in fifty ended in another state."}, "notes": ["A learned potential took the relaxation's first steps, and DFT finished it. No distortion of lower symmetry was looked for, except any that an order of spins or orbitals brings, so the crystal may be unstable against one.", "The hull is built from a list of measured and predicted phases of these elements, in the same method. Most of those were relaxed by a learned potential and then loosely by DFT, which in a few left the potential's cell as it was.", "In our tests the cohesive energies of 22 transition metals missed by 0.4 eV per atom on average, and a compound carries its elements' errors in proportion.", "The states at the Fermi level are averaged over about 0.1 eV.", "A label such as Ti1 counts that element's sites, in the structure's order.", "The formation energy is relative to ω-Ti (lower in r²SCAN than its usual form), ferromagnetic fcc Ni and fcc Al.", "Our list of phases has no other structure of this formula, so none was compared."], "caution": "Some of these results are doubtful; see the notes after them.", "structure": {"cell": {"a": 4.273, "b": 7.247, "c": 5.618}, "sites": [["Ti", "2a", 0, 0.0581, 0], ["Ti", "2a", 0, 0.3365, 0.3371], ["Ti", "2b", 0.5, 0.1719, 0.6784], ["Ni", "2a", 0, 0.337, 0.7649], ["Ni", "2b", 0.5, 0.1551, 0.2629], ["Al", "2b", 0.5, 0.4519, 0.0347]], "relaxed_in": "r²SCAN", "before_relaxation": {"source": "a calculated one from the Alexandria database", "space_group": "Pmc2_1", "cell": {"a": 4.235, "b": 7.39, "c": 5.642}, "sites": [["Ti", "2a", 0, 0.0526, 0], ["Ti", "2a", 0, 0.3386, 0.3348], ["Ti", "2b", 0.5, 0.175, 0.682], ["Ni", "2a", 0, 0.3369, 0.7697], ["Ni", "2b", 0.5, 0.1557, 0.2607], ["Al", "2b", 0.5, 0.4539, 0.0357]]}}, "values": {"formation_energy_eV_per_atom": -0.362, "energy_above_hull_meV_per_atom": 87, "cohesive_energy_eV_per_atom": 4.85, "band_gap_eV": 0.0, "states_at_fermi_level_per_eV_per_atom": 0.59, "unenhanced_sommerfeld_coefficient_mJ_per_K2_per_mol_of_atoms": 1.38, "density_g_per_cm3": 5.5, "volume_Å3_per_atom": 14.5, "magnetic_order": "antiferromagnetic", "kind_of_order_is_decided_in_this_method": true, "net_moment_μB_per_formula_unit": 0.0, "dimensions_of_bonding": 3, "is_polar": true, "nearest_neighbours_Å": {"Ti–Ni": 2.34, "Ni–Al": 2.5}, "neighbours": {"Ti1": "5 Ni (1 at 2.41, 2 at 2.69 and 2 at 2.95 Å) and 8 Ti at 2.77 to 3.00 Å", "Ti2": "4 Ni (2 at 2.40 and 2 at 2.54 Å), 4 Ti (1 at 2.77, 1 at 3.00 and 2 at 3.11 Å) and 4 Al at 2.85 Å", "Ti3": "4 Ni (1 at 2.34, 1 at 2.42 and 2 at 2.50 Å), 2 Al at 2.84 and 2.85 Å and 6 Ti (2 at 2.89, 2 at 2.92 and 2 at 3.11 Å)", "Ni1": "5 Ti (2 at 2.40, 1 at 2.41 and 2 at 2.50 Å) and 4 Al (2 at 2.75 and 2 at 2.93 Å)", "Ni2": "8 Ti at 2.34 to 2.95 Å and 1 Al at 2.50 Å", "Al": "5 Ni (1 at 2.50, 2 at 2.75 and 2 at 2.93 Å), 6 Ti (1 at 2.84 and 5 at 2.85 Å) and 2 Al at 2.89 Å"}, "shortest_distances_of_other_pairs_Å": {"Ni–Ni": 3.6}, "lowest_mixture_of_other_formulas": [{"formula": "Ti2Ni2Al", "space_group": "P4_2/mnm", "share_of_atoms": 0.556, "formation_energy_eV_per_atom": -0.53, "structure_is_by_analogy": true}, {"formula": "Ti3Al", "space_group": "P6_3/mmc", "share_of_atoms": 0.222, "formation_energy_eV_per_atom": -0.296, "structure_is_from": "the Materials Project"}, {"formula": "TiNi", "space_group": "Cmcm", "share_of_atoms": 0.222, "formation_energy_eV_per_atom": -0.4, "structure_is_from": "the Materials Project"}], "energy_above_that_mixture_meV_per_atom": 87}, "notes_on_the_results": {"notes": ["Only some starts reach its moments, and DFT often gives such a metal moments that the real one lacks, so this one's may not be real."]}, "run_times": {"relaxation_and_ground_state": ["The learned potential PET-OMat, first guess at the structure, which DFT may not use (12 atoms): 10 s on 4 vCPUs (AMD EPYC).", "r²SCAN single point, 11 runs (12 atoms): from 9 s (200 k-points, light settings) to 33 s (48 k-points, spin-polarised) on 4 vCPUs (AMD EPYC), summing to 3.4 min.", "r²SCAN single point, 15 runs: from 13 s (24 atoms, 5×5×5 k-mesh, light settings) to 92 s (24 atoms, 288 k-points, spin-polarised) on 16 vCPUs, summing to 8.9 min.", "r²SCAN relaxation, 4 runs: from 14 s (12 atoms, 224 k-points, 6 steps) to 4.0 min (24 atoms, 128 k-points, spin-polarised, 10 steps) on 16 vCPUs (AMD EPYC), summing to 5.7 min.", "r²SCAN single point with band energies (24 atoms, 288 k-points, bands at 168 k-points, spin-polarised): 6.5 min on 16 vCPUs (Intel Xeon).", "Together these used 5.9 vCPU-hours."]}}